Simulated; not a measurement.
{"formula": "KBC4N4", "space_group": "I4_1/a", "property": "effective masses", "method": {"name": "r²SCAN without spin–orbit coupling or phonons, as the bare bands' conductivity masses, averaged over each edge's carriers at 300 K", "program": "The DFT code and BoltzTraP2 26.3.1"}, "notes": ["A carrier's mass is the harmonic mean over directions.", "The distance to the next band is the least at one k-point, among the states within 0.1 eV of the edge.", "Values are capped at 50 mₑ. A heavier mass is only rough, and the interpolation's noise can make it far too light.", "Coordinates of k are in the reciprocal axes of the conventional cell.", "The remaining notes are on the crystal's structure and ground state.", "The gap in r²SCAN is typically 20 to 30% too narrow, by our tests."], "caution": "Some of these results are doubtful; see the notes after them.", "structure": {"origin_choice": 2, "cell": {"a": 6.992, "c": 14.18}, "sites": [["K", "4a", 0, 0.25, 0.125], ["B", "4b", 0, 0.25, 0.625], ["C", "16f", 0.1075, 0.0974, 0.6883], ["N", "16f", 0.1872, 0.4845, 0.2672]], "relaxed_in": "r²SCAN", "starting_structure": "a calculated one from the Materials Project"}, "values": {"electron_mass_mₑ": 19, "electron_masses_by_direction_mₑ": {"in the ab plane": 14, "along c": "over 50"}, "electron_density_of_states_mass_mₑ": 19, "effective_density_of_conduction_states_at_300_K_per_cm3": 2.1e+21, "conduction_bottom_at": "near k = (0.09, 0.5, 0)", "distance_to_the_next_conduction_band_eV": 0.0, "hole_mass_mₑ": 12, "hole_masses_by_direction_mₑ": {"in the ab plane": 9.3, "along c": 22}, "hole_density_of_states_mass_mₑ": 20, "effective_density_of_valence_states_at_300_K_per_cm3": 2.3e+21, "valence_top_at": "zone-boundary point k = (0, 0, 1)", "distance_to_the_next_valence_band_eV": 0.0}, "ground_state": {"method": "r²SCAN", "program": "dft", "energy_above_hull_meV_per_atom": 403, "magnetic_order": "none"}, "notes_on_the_results": {"notes": ["Electrons, whose edge lies at a point near k = (0.09, 0.5, 0): 13.9 mₑ in the ab plane and 73 along c, with a harmonic mean of 19.0. Their density-of-states mass, with all bands and valleys, is 18.9 mₑ. At the edge's own wavevector, the next band lies 0.12 eV higher. Among the states within 0.1 eV of the edge, that vertical distance falls to zero.", "Two bands meet at the valence top, to within 5 meV.", "A check of the slopes at some points suggests that the interpolation makes the holes about 12% too heavy."], "on_the_method": {"known_error": "We have no test on bands as narrow as its electrons' and holes', whose masses depend strongly on the functional, and whose real carriers often hop as small polarons."}}, "run_times": {"this_property": ["r²SCAN single point with band energies, 2 runs (20 atoms, 32 k-points): 6 s (bands at 1 k-point) and 14 s (bands at 26 k-points) on 4 vCPUs (AMD EPYC).", "r²SCAN single point with band energies, 4 runs (20 atoms, 32 k-points): from 10 s (bands at 182 k-points) to 18 s (bands at 320 k-points) on 16 vCPUs (AMD EPYC), summing to 53 s.", "BoltzTraP2, band interpolation and Boltzmann transport (20 atoms, 14 bands, 396 irreducible k-points): 10 s on 4 vCPUs (AMD EPYC).", "Together these used 16 vCPU-minutes."]}}